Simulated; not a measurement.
{"formula": "Zn2GaAsO6", "space_group": "C2/c", "property": "effective masses", "method": {"name": "r²SCAN without spin–orbit coupling or phonons, as the bare bands' conductivity masses, averaged over each edge's carriers at 300 K", "program": "The DFT code and BoltzTraP2 26.3.1", "known_error": "We have no test on bands as narrow as its holes', whose masses depend strongly on the functional, and whose real carriers often hop as small polarons, while in our tests the electrons' masses of 12 semiconductors were 8% off HSE06's."}, "notes": ["A carrier's mass is the harmonic mean over directions.", "The distance to the next band is the least at one k-point, among the states within 0.1 eV of the edge.", "Coordinates of k are in the reciprocal axes of the conventional cell.", "The remaining notes are on the crystal's structure and ground state.", "The gap in r²SCAN is typically 20 to 30% too narrow, by our tests."], "caution": "Some of these results are doubtful; see the notes after them.", "values": {"electron_mass_mₑ": 0.27, "electron_masses_by_direction_mₑ": {"at 9° from [101]": 0.28, "across that direction": 0.27}, "electron_density_of_states_mass_mₑ": 0.27, "effective_density_of_conduction_states_at_300_K_per_cm3": 3.5e+18, "conduction_bottom_at": "Γ", "distance_to_the_next_conduction_band_eV": 2.61, "hole_mass_mₑ": 3.6, "hole_masses_by_direction_mₑ": {"at 13° from the normal to the bc plane": 1.6, "at 13° from c": 9.7, "along b": 10}, "hole_density_of_states_mass_mₑ": 13, "effective_density_of_valence_states_at_300_K_per_cm3": 1.2e+21, "valence_top_at": "near k = (0.12, 0.27, −0.28)", "distance_to_the_next_valence_band_eV": 0.0}, "structure": {"cell": {"a": 9.515, "b": 8.683, "c": 5.108, "beta": 97.12}, "sites": [["Zn", "8f", 0.1846, 0.0968, 0.293], ["Ga", "4e", 0, 0.4123, 0.25], ["As", "4e", 0, 0.7642, 0.25], ["O", "8f", 0.102, 0.2611, 0.0728], ["O", "8f", 0.1066, 0.4097, 0.6214], ["O", "8f", 0.123, 0.1034, 0.6436]], "relaxed_in": "r²SCAN", "starting_structure": "a calculated one from the Alexandria database"}, "ground_state": {"method": "r²SCAN", "program": "dft", "energy_above_hull_meV_per_atom": 37, "magnetic_order": "none"}, "notes_on_the_results": {"notes": ["HSE06 puts the valence top near k = (0.97, 0, −0.24), so the holes' masses may differ from these."]}, "run_times": {"this_property": ["r²SCAN single point with band energies, 5 runs (20 atoms, 48 k-points): from 13 s (bands at 78 k-points) to 19 s (bands at 273 k-points) on 16 vCPUs (AMD EPYC), summing to 80 s.", "r²SCAN single point with band energies (20 atoms, 48 k-points, bands at 1 k-point): 10 s on 4 vCPUs (AMD EPYC).", "BoltzTraP2, band interpolation and Boltzmann transport (20 atoms, 8 bands, 580 irreducible k-points): 11 s on 4 vCPUs (AMD EPYC).", "Together these used 23 vCPU-minutes."]}}